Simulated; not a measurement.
{"formula": "Cu3VS4", "space_group": "P-43m", "property": "point defect", "of": {"defect": "Si on V's site"}, "method": {"name": "HSE06 supercell at one k-point, with the atoms held where r²SCAN left them after a search in PBEsol, and corrected for its size", "program": "VASP 6.6.1, with our DFT code for the band gap and the permittivities, and pydefect 0.10.1 for the correction", "known_error": "Only two deep acceptors' levels were checked, which were 0.06 and 0.13 eV deeper than measured."}, "notes": ["Only the nearest neighbours are listed, so longer bonds may be left out.", "The remaining notes are on the crystal's structure and ground state.", "r²SCAN puts Cu's and Ag's filled d levels too high, so such a compound's gap is typically 0.6 to 1.1 eV too narrow, and can close."], "structure": {"cell": {"a": 5.375}, "sites": [["Cu", "3c", 0, 0.5, 0.5], ["V", "1b", 0.5, 0.5, 0.5], ["S", "4e", 0.2632, 0.2632, 0.2632]], "relaxed_in": "r²SCAN", "starting_structure": "a measured one from the Crystallography Open Database"}, "values": {"host_band_gap_eV": 2.04, "stable_charges": [0, -1], "transition_levels": [{"charges": "0/-1", "above_valence_band_eV": 0.49, "below_conduction_band_eV": 1.55}]}, "ground_state": {"method": "r²SCAN", "program": "our DFT code", "energy_above_hull_meV_per_atom": 0, "magnetic_order": "none"}, "notes_on_the_results": {"notes": ["Charges from +3 to −1 were calculated, in a supercell of 64 atoms whose images lie 10.8 Å apart. There, at one mean-value k-point, away from Γ, VASP relaxed 14 defect structures with PBEsol, and then, with r²SCAN, the best at each charge that the defect held. A relaxation stops, often at its first step in the second functional, once it is predicted to gain under 4 meV more in the first or 8 meV in the second, and that gain is counted. One that runs out of steps may have up to 50 meV left. The size correction (after Kumagai and Oba) uses a static permittivity of 7.2.", "VASP then ran HSE06 on three of the defect's structures and on the perfect cell, with the atoms held. Those are the states that were stable in r²SCAN or might become so, and the hybrid hasn't tested any other charge. The valence-band top is the perfect cell's highest level, moved by r²SCAN's step from its k-point to the true top, and the gap of 2.0 eV is HSE06's by our DFT code.", "As the Fermi level rises through the gap, the defect's charge goes from 0 to −1. (0/−1) lies 0.49 eV above the valence-band top and 1.55 eV below the conduction-band bottom. No positive state was found to be stable in the gap.", "Counting from the valence-band top, the study from r²SCAN's energies, in the same gap, has (0/−1) at 0.80 eV.", "At a charge of −1, it has 4 S at 2.16 Å and 6 Cu at 2.78 Å, where V had 4 S at 2.20 Å and 6 Cu at 2.69 Å. At a charge of 0, with one unpaired electron and 48% of the atoms' spin on one Cu and two S, it has 4 S at 2.14 Å and 6 Cu at 2.66 to 2.88 Å, where V had 4 S at 2.20 Å and 6 Cu at 2.69 Å."]}, "run_times": {"this_property": ["Our DFT code, r²SCAN single point (8 atoms, 54 k-points): 7 s on 4 vCPUs (AMD EPYC).", "Our DFT code, HSE06 single point with band energies (8 atoms, 5×5×5 k-mesh, bands at 4 k-points): 64 s on 16 vCPUs (AMD EPYC).", "Our DFT code, r²SCAN single point with band energies (8 atoms, 128 k-points, bands at 4 k-points): 7 s on 4 vCPUs (AMD EPYC).", "Our DFT code, r²SCAN DFPT Γ-point phonons, permittivity and Born charges with their ground state (8 atoms, 5×5×5 k-mesh, further k-points of its own for the field's response): 19 s on 16 vCPUs (AMD EPYC).", "pydefect, finite-size charge corrections, 21 runs: 2 to 4 s each on 4 vCPUs, summing to 54 s.", "Its runs, timed or not, include those on the perfect crystal, and the semilocal search for the defect's structures."]}}